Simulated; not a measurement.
{"formula": "CaMgSnF6", "space_group": "P312", "property": "piezoelectric response", "method": {"name": "r²SCAN, from the Berry phases and stresses of strained cells, the Born charges and the vibrations at Γ, at 0 K", "program": "dft", "known_error": "In our tests of r²SCAN on three crystals like wurtzite, d₃₃ was 2 to 20% from the measured one, and a soft crystal's coefficients, or those whose electrons' and atoms' parts largely cancel, can be much further off."}, "notes": ["The values leave out spin–orbit coupling.", "The remaining notes are on the crystal's structure and ground state.", "The gap of a halide in r²SCAN is typically 25 to 35% too narrow, by our tests."], "values": {"largest_longitudinal_e_C_per_m2": null, "largest_longitudinal_d_pC_per_N": null, "largest_shear_d_pC_per_N": null, "size_of_hydrostatic_d_pC_per_N": null, "largest_longitudinal_g_mV_m_per_N": null, "largest_thickness_coupling_k2_percent": null, "largest_shear_thickness_coupling_k2_percent": null, "largest_clamped_film_e31f_C_per_m2": null, "largest_harvesting_figure_GPa": null, "e_C_per_m2": null, "d_pC_per_N": null}, "structure": {"cell": {"a": 5.619, "c": 4.939}, "sites": [["Ca", "1a", 0, 0, 0], ["Mg", "1c", "1/3", "2/3", 0], ["Sn", "1f", "2/3", "1/3", 0.5], ["F", "6l", 0.0376, 0.3654, 0.2215]], "relaxed_in": "r²SCAN", "starting_structure": "a calculated one from the Alexandria database"}, "ground_state": {"method": "r²SCAN", "program": "dft", "energy_above_hull_meV_per_atom": 123, "magnetic_order": "none"}, "notes_on_the_results": {"notes": ["No reliable coefficients were found. A vibration at Γ is imaginary, at 46i cm⁻¹, so in r²SCAN the crystal would distort, unless zero-point motion or heat holds it. The response to a strain is given only at a minimum. That vibration's kinetic energy is 83% F. Moving the atoms along the vibration at 46i cm⁻¹ would lower the space group to P3."]}, "run_times": {"this_property": ["r²SCAN DFPT Γ-point phonons, permittivity and Born charges with their ground state (9 atoms, 80 k-points, 96-point k-mesh for the field's response in a reduced basis): 74 s on 16 vCPUs (AMD EPYC)."]}}